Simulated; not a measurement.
{"subject": "3C-SiC with Sn on 0.926% of the C sites (4.5×10²⁰ cm⁻³)", "series": ["Dopants on 0.926% of the C sites of 3C-SiC (4.5×10²⁰ cm⁻³)", "Sn on C in 3C-SiC"], "host": {"name": "3C-SiC", "space_group": "F-43m", "conventional_vectors_ang": {"a": [4.357, 0.0, 0.0], "b": [0.0, 0.0, 4.357], "c": [0.0, -4.357, 0.0]}, "about": "Its lattice was relaxed beforehand in our DFT code, with r²SCAN.", "conduction_edge_at": "X", "valence_edge_at": "Γ"}, "cell": {"about": "One neutral dopant in a periodic cell with the undoped lattice, so the dopants form an ordered array, all of them substitutional, with no pairs, clusters or compensating defects. It doesn't show whether so much can be dissolved, or how much of it would be active in a real sample. In particular, one neutral dopant can't form a negative DX centre by taking another's electron.", "formula": "Si108C107Sn", "nearest_dopants_apart_ang": 13.1, "vectors_ang": [[13.07, 0.0, 0.0], [0.0, 13.07, 0.0], [0.0, 0.0, 13.07]]}, "structure": {"method": "r²SCAN in VASP 6.6.1 (our patched build), on a k-mesh of 3×3×3, through Γ, with our own optimiser. PBEsol first relaxed 6 starts with no symmetry in a cell of 64 atoms: the dopant on its site, with its neighbours moved out or in, with a bond broken in either of two ways, and shaken. r²SCAN then relaxed the lowest few there, each with the symmetry that it nearly had, and the best once more with no symmetry and a bond stretched. The lowest, and up to three others that might be lower at this concentration, were then relaxed in this cell. A form with less symmetry is taken only if it's lower by about 0.03 eV. In r²SCAN, a dopant whose valence differs from the replaced atom's began with a moment, and unless one is given lost it, or was lower without it. A hybrid's own relaxation, which wasn't run, might trap a carrier that this leaves free.", "site": "C site, beside 4 Si", "point_group": "-43m", "keeps_the_site's_symmetry": true, "dopant's_move_ang": 0.0, "bonds_ang": ["Si 2.283", "Si 2.283", "Si 2.283", "Si 2.283"], "the_replaced_atom's_bonds_ang": ["Si 1.887", "Si 1.887", "Si 1.887", "Si 1.887"], "atoms_near_the_dopant_ang": ["Sn 0.000 0.000 0.000", "Si -1.318 1.318 1.318", "Si -1.318 -1.318 -1.318", "Si 1.318 1.318 -1.318", "Si 1.318 -1.318 1.318", "C 0.001 2.262 2.262", "C -0.001 2.262 -2.261", "C -0.001 -2.261 2.262", "C 0.001 -2.261 -2.261", "C 2.261 0.001 2.262", "C 2.261 -0.001 -2.261", "C 2.261 2.262 0.001", "C 2.261 -2.261 -0.001", "C -2.261 -0.001 2.262", "C -2.261 0.001 -2.261", "C -2.261 2.262 -0.001", "C -2.261 -2.261 0.001", "Si -1.094 1.094 -3.285", "Si -1.094 3.285 -1.094", "Si -1.094 -3.285 1.094", "Si -1.094 -1.094 3.285", "Si 1.094 1.094 3.285", "Si 1.094 3.285 1.094", "Si 1.094 -3.285 -1.094", "Si 1.094 -1.094 -3.285", "Si 3.285 1.094 1.094", "Si 3.285 -1.094 -1.094", "Si -3.285 1.094 -1.094", "Si -3.285 -1.094 1.094"]}, "lattice_strain": {"method": "r²SCAN in VASP 6.6.1 (our patched build): the doped cell's stress, less the undoped cell's and corrected for the plane waves' cutoff and the forces left on its atoms, over the host's stiffness. This is the strain that would free the cell, to first order, averaged over the dopant's orientations. It includes the free carriers' own effect. The bands below are at the undoped lattice, and the gap's further change is the undoped host's under this strain, in r²SCAN.", "known_error": "Against measured lattices, for 17 dopants in Si, Ge, diamond, GaAs, GaSb and two oxides, the median error in the strain over the dopants' density was 0.25 Å³, or 9%, with every sign right, which passed our check. In those oxides, Nb's in SrTiO₃ was 1% too large, and Sn's in In₂O₃ 37% too small. It has no layered host.", "mean_linear_strain_percent": 0.351, "linear_strain_over_the_dopants'_density_ang3": 7.84, "gap's_further_change_eV": 0.007}, "bands": {"method": "Each method is a self-consistent run in VASP 6.6.1 (our patched build) on the structure above, with a Gaussian smearing of 0.08 eV and no spin–orbit coupling. Our own script unfolds its orbitals by projecting them on the host's Bloch states. A doped cell's band edge is where most of the weight of the host's edge state has gone, so the dopant's own states may lie in the gap beyond it. Where the dopant splits degenerate states, an edge or valley is the mean of those that fold onto one k-point of the cell. Changes are from the same cell with no dopant, and an edge's own shift is against the mean potential at the cores of the host's atoms beyond the dopant's neighbours. A share on an atom is that of the weight within all the atoms' spheres. Carriers count as free where over half of their orbital (or 35%, if that gives a whole number of them) lies on the host's few states nearest the edge, or nearly all on its nearest dozen, and the edge itself holds some. Two filled orbitals that share one such state evenly count as one. The plane waves reach 430 eV, with the PAW files C_GW, Si_GW and Sn_d. The array folds host states near the conduction edge onto each other, and the dopant's self-consistent potential mixes them. The scattering potential is the root-mean-square matrix element between those that first become nearly level, about 0.00 eV from the edge and 1.44 Å⁻¹ apart, times the cell's volume. Where a second band is nearly level at the same wavevector, the mean includes the element with it too, which may be zero by symmetry. In the Born approximation the rate of scattering between them goes as its square. It isn't a mobility, and says nothing of scattering between other states. It's left out where the dopant mixes them strongly with further levels. Levels are from the doped cell's valence edge, and their ranges are over the k-points that were run. The dopant's own are the states with over a quarter of their weight on it, within the energies that were looked at.", "known_error": "For 11 isovalent dopants in tetrahedral hosts and In₂O₃, HSE06's change of gap, with the lattice free, always had the measured sign, and a median error of 0.02 eV, or 18% (15 to 34% in the meta-GGAs). It missed our check on the differences between one host's dopants. In our tests on F in ZnO and Al in Si, a cutoff of 620 eV with finer grids moved the meta-GGAs' change of gap, Fermi level and mass by at most 1%. For Al in 54 atoms of Si, a finer k-mesh moved HSE06's by 3%, 1% and under 1%. The array's shape matters. For 147 dopants in two shapes of cell, scaled to one concentration, r²SCAN's change of gap differed by a median of 0.012 eV (28% of it), and for one in ten by over 0.04 eV, or more than its own size.", "r²SCAN, a meta-GGA": {"k_mesh": "4×4×4, shifted off Γ", "spin": "It was run without spin.", "outcome": "It gives no free carriers.", "undoped_gap_eV": 1.72, "gap_change_eV": 0.073, "conduction_edge": {"shift_eV": -0.01, "weight_kept_percent": 98, "on_the_dopant_percent": 1.2, "split_between": [{"shift_eV": -0.092, "weight_percent": 32}, {"shift_eV": 0.03, "weight_percent": 66}]}, "valence_edge": {"shift_eV": -0.082, "weight_kept_percent": 84, "on_the_dopant_percent": 1.3, "split_between": [{"shift_eV": -0.082, "weight_percent": 84}, {"shift_eV": 0.744, "weight_percent": 12}]}, "gap_between_the_cell's_filled_and_empty_bands_at_the_k_points_run_eV": 0.884, "conduction_band_at_the_level_that_one_electron_for_each_dopant_would_reach": {"slope_over_the_undoped_band's": 1.0, "at_each_pair_of_k_points": [1.0, 1.01], "with_only_the_seven_nearest_put_down_to_the_array": 1.0, "with_the_array's_own_slowing": 0.99, "weight_kept_percent": 92, "on_the_dopant_percent": 1.8, "mostly_in_its_shell": "s", "on_the_replaced_atom_when_undoped_percent": 0.3}, "scattering_potential_for_electrons_eV_ang3": 91.0, "impurity_bands_in_the_gap": [{"mean_eV": 0.76, "range_eV": [0.7, 0.83], "filled_percent": 100, "on_the_dopant_percent": 31, "on_its_neighbours_percent": 19, "can_hold_electrons": 6}], "dopant's_own_levels": [{"shell": "p", "lies": "in the gap", "mean_eV": 0.75, "range_eV": [0.7, 0.81], "filled_percent": 100, "on_the_dopant_percent": 32}], "energies_looked_at_eV": [-1.1, 5.3], "notes": ["The cell's own gap is narrower than that between these edges, since other states lie between them."]}, "TASK, a meta-GGA made for band gaps": {"k_mesh": "4×4×4, shifted off Γ", "spin": "It was run without spin.", "outcome": "It gives no free carriers.", "undoped_gap_eV": 1.99, "gap_change_eV": 0.07, "conduction_edge": {"shift_eV": -0.014, "weight_kept_percent": 98, "on_the_dopant_percent": 1.3, "split_between": [{"shift_eV": -0.114, "weight_percent": 32}, {"shift_eV": 0.034, "weight_percent": 66}]}, "valence_edge": {"shift_eV": -0.084, "weight_kept_percent": 85, "on_the_dopant_percent": 1.2, "split_between": [{"shift_eV": -0.084, "weight_percent": 85}, {"shift_eV": 0.816, "weight_percent": 12}]}, "gap_between_the_cell's_filled_and_empty_bands_at_the_k_points_run_eV": 1.059, "conduction_band_at_the_level_that_one_electron_for_each_dopant_would_reach": {"slope_over_the_undoped_band's": 1.0, "at_each_pair_of_k_points": [1.0, 1.01], "with_only_the_seven_nearest_put_down_to_the_array": 1.0, "with_the_array's_own_slowing": 1.0, "weight_kept_percent": 90, "on_the_dopant_percent": 1.9, "mostly_in_its_shell": "s", "on_the_replaced_atom_when_undoped_percent": 0.3}, "scattering_potential_for_electrons_eV_ang3": 110.0, "impurity_bands_in_the_gap": [{"mean_eV": 0.83, "range_eV": [0.77, 0.9], "filled_percent": 100, "on_the_dopant_percent": 32, "on_its_neighbours_percent": 19, "can_hold_electrons": 6}], "dopant's_own_levels": [{"shell": "p", "lies": "in the gap", "mean_eV": 0.83, "range_eV": [0.77, 0.89], "filled_percent": 100, "on_the_dopant_percent": 32}], "energies_looked_at_eV": [-1.2, 5.6], "notes": ["The cell's own gap is narrower than that between these edges, since other states lie between them."]}, "LAK, a meta-GGA made for gaps and bonding": {"k_mesh": "4×4×4, shifted off Γ", "spin": "It was run without spin.", "outcome": "It gives no free carriers.", "undoped_gap_eV": 2.135, "gap_change_eV": 0.058, "conduction_edge": {"shift_eV": -0.023, "weight_kept_percent": 98, "on_the_dopant_percent": 1.3, "split_between": [{"shift_eV": -0.126, "weight_percent": 32}, {"shift_eV": 0.028, "weight_percent": 66}]}, "valence_edge": {"shift_eV": -0.081, "weight_kept_percent": 85, "on_the_dopant_percent": 1.2, "split_between": [{"shift_eV": -0.081, "weight_percent": 85}, {"shift_eV": 0.819, "weight_percent": 11}]}, "gap_between_the_cell's_filled_and_empty_bands_at_the_k_points_run_eV": 1.19, "conduction_band_at_the_level_that_one_electron_for_each_dopant_would_reach": {"slope_over_the_undoped_band's": 1.01, "at_each_pair_of_k_points": [1.0, 1.01], "with_only_the_seven_nearest_put_down_to_the_array": 1.0, "with_the_array's_own_slowing": 1.0, "weight_kept_percent": 88, "on_the_dopant_percent": 2.2, "mostly_in_its_shell": "s", "on_the_replaced_atom_when_undoped_percent": 0.2}, "scattering_potential_for_electrons_eV_ang3": 110.0, "impurity_bands_in_the_gap": [{"mean_eV": 0.84, "range_eV": [0.78, 0.9], "filled_percent": 100, "on_the_dopant_percent": 33, "on_its_neighbours_percent": 20, "can_hold_electrons": 6}], "dopant's_own_levels": [{"shell": "p", "lies": "in the gap", "mean_eV": 0.83, "range_eV": [0.78, 0.89], "filled_percent": 100, "on_the_dopant_percent": 33}], "energies_looked_at_eV": [-1.1, 5.7], "notes": ["The cell's own gap is narrower than that between these edges, since other states lie between them."]}, "no_result": {"HSE06": "It wasn't run in this cell."}, "agreement": "The methods agree on the number of free carriers. At the undoped lattice the gap widens in r²SCAN, TASK and LAK."}, "run_times": ["PBEsol relaxation of a doped cell in VASP, 6 runs (64 atoms): 143 to 324 s each on 8 vCPUs (AMD EPYC, Intel Xeon).", "r²SCAN relaxation of a doped cell in VASP (64 atoms): 523 s on 8 vCPUs (Intel Xeon).", "r²SCAN relaxation of a doped cell in VASP (64 atoms): 1,809 s on 16 vCPUs (AMD EPYC).", "r²SCAN relaxation of a doped cell in VASP (216 atoms): 3,350 s on 32 vCPUs (AMD EPYC).", "r²SCAN stress of the doped cell in VASP (216 atoms): 1,385 s on 32 vCPUs (AMD EPYC).", "r²SCAN stress of the undoped cell in VASP (216 atoms): 1,620 s on 32 vCPUs (AMD EPYC).", "r²SCAN bands of the doped cell in VASP (216 atoms): 1,333 s on 32 vCPUs (Intel Xeon).", "r²SCAN bands of the undoped cell in VASP (216 atoms): 1,321 s on 32 vCPUs (AMD EPYC).", "TASK bands of the doped cell in VASP (216 atoms): 876 s on 32 vCPUs (AMD EPYC).", "TASK bands of the undoped cell in VASP (216 atoms): 814 s on 32 vCPUs (AMD EPYC).", "LAK bands of the doped cell in VASP (216 atoms): 1,830 s on 32 vCPUs (AMD EPYC).", "LAK bands of the undoped cell in VASP (216 atoms): 1,505 s on 32 vCPUs (AMD EPYC)."]}